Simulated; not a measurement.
{"material": "amorphous SiO₂/largely crystalline HfO₂ with an oxide layer of 75% Ba and 25% Rb", "family": "dipole layers between amorphous silica and largely crystalline hafnia", "design": {"dopant": "Ba", "codopant": "Rb", "share": 25}, "added_cations_1e14_per_cm2": {"Ba": 5.44, "Rb": 1.81}, "method": "Learned potentials made this structure. NEP89 quenched the two films, and PET-MAD relaxed them, and then, with every mass set to 25 u, melted the middle of the stack at 5000 K, held it at 3200 K for 4.5 ps, cooled it to 1400 K in 9 ps and then to 100 K, and relaxed it. r²SCAN at 500 eV (PAW, Γ point, dipole correction) then relaxed it for up to 12 steps, towards 0.12 eV/Å. Atoms tagged 0 stayed where the potentials put them, and those tagged 2 moved as one body. The undoped stacks' and crystalline oxides' values were calculated beforehand in the DFT code, with the same PAW files. A threshold shift is the vacuum step of a blank, which is the same stack with a layer of HfO₂, less this stack's.", "check_against_measurements": "This method missed its check: for six elements, differences between mean shifts were 0.32 V off, where 0.25 was allowed and predicting no change gives 0.44. That supports a large change's direction, and not its size. The other quantities are unchecked. No measured shift was compared for Ba. No measured shift was compared for Rb.", "limits": "There is no silicon channel, gate metal or fixed charge, and the layer was put at the interface by hand. The potentials have no explicit long-range electrostatics. PET-MAD's energies favour large dipoles more than r²SCAN's do, so it probably exaggerates differences between layers. The slab's free faces can set its gap. The melt's height is fixed by an assumed volume for each oxide, which the added thickness mostly repeats.", "note": "This is one small glass. Its step scatters from glass to glass by 0.6 to 1.2 V, depending on the layer, so only the mean of many is a prediction. A state's shares are as the DFT code divides it among the atoms, and another division would give other shares.", "zero_of_the_shifts": "The blank only adds HfO₂ to HfO₂, which should shift nothing, yet its vacuum step lies 0.26 ± 0.05 V from that of the stack with no layer, for an unknown cause. So the zero of these shifts is unsure by about that much, and those from the blank were mostly more negative than the measured ones.", "threshold_shift_of_all_cells_V": {"mean": -1.419, "standard_error": 0.091, "cells": 123, "mean_from_the_stack_with_no_layer": -1.155}, "r2SCAN": {"vacuum_step_hafnia_less_silica_eV": 1.732, "slab_gap_eV": 2.365, "highest_filled_state_shares": {"O": 0.95, "Si": 0.0, "Hf": 0.05, "Ba": 0.0, "Rb": 0.0}, "lowest_empty_state_shares": {"O": 0.64, "Si": 0.25, "Hf": 0.0, "Ba": 0.1, "Rb": 0.01}, "threshold_shift_V": -3.59, "largest_force_left_eV_per_angstrom": 0.104, "dopants": {"Ba": {"effective_coordination_number": 5.11, "oxygen_bond_angstrom": 2.655, "share_of_its_oxygens_on_Si": 0.56, "share_of_its_oxygens_on_Hf": 0.48}, "Rb": {"effective_coordination_number": 6.87, "oxygen_bond_angstrom": 2.978, "share_of_its_oxygens_on_Si": 0.86, "share_of_its_oxygens_on_Hf": 0.21}}, "Si_O_Si_bridges": 43, "oxygens_on_one_Si": 10, "O_O_bonds": 0}, "structure_from_the_learned_potentials": {"cell_angstrom": [10.5, 10.5, 30.0], "elements": "O O Si O Si O O O O O Si Si O O O O O O O Si O O Si O O O O O Si O O O O Si O Si O Si O O Si O O O Si O O O Si O Si Si Si Si Si O O O O O O O O O Si Si Si Si O Si O Si Hf O O O Hf Hf O O O O O O Hf Hf O O O O O O O O O O O O O O O Hf Hf O O Hf Hf O O Hf Hf O O O Hf O O Hf Hf Hf O Hf O O O O O Hf O O Hf Hf O Hf O O O O Hf Hf O O Hf Hf O O O O Ba Ba Rb Ba Ba Ba Rb Ba O O O", "tags": "000100110111100000111011001101010000010101100100101111111100111110000000112212212121222121111221222222112111122221221122112121122211211112121112111111111111111", "positions_angstrom": [[3.497, 2.172, 6.451], [4.709, 10.22, 8.778], [0.591, 2.062, 8.813], [7.528, 2.635, 9.342], [2.102, 1.363, 6.461], [1.678, 7.81, 5.353], [7.98, 9.12, 12.514], [1.144, 3.32, 12.859], [9.574, 1.588, 8.469], [8.471, 0.675, 10.79], [6.114, 3.366, 9.353], [1.129, 7.208, 11.609], [1.617, 5.906, 12.508], [1.025, 2.388, 5.795], [9.637, 4.157, 6.544], [4.038, 8.484, 6.005], [7.383, 0.137, 8.42], [5.687, 0.768, 6.611], [5.446, 8.322, 10.606], [1.419, 4.791, 13.689], [0.101, 6.102, 10.417], [10.448, 8.305, 9.086], [4.544, 4.191, 11.838], [5.128, 4.467, 13.33], [1.365, 6.654, 7.733], [8.922, 6.267, 8.164], [8.33, 7.432, 10.46], [2.099, 7.504, 10.101], [2.509, 8.99, 6.111], [6.29, 0.553, 12.329], [2.26, 10.498, 5.586], [3.338, 3.069, 11.539], [4.19, 7.248, 8.382], [8.236, 1.189, 9.288], [9.948, 6.637, 5.818], [6.011, 10.142, 7.752], [7.526, 5.428, 6.124], [4.347, 8.944, 9.735], [5.747, 3.474, 6.526], [3.176, 9.797, 10.527], [4.978, 2.168, 7.065], [10.239, 7.861, 12.219], [0.986, 2.281, 10.385], [4.911, 2.234, 8.708], [9.001, 5.64, 6.672], [7.963, 6.533, 12.948], [5.216, 6.1, 6.486], [1.629, 1.094, 8.009], [1.891, 2.346, 11.777], [0.963, 3.523, 8.173], [5.269, 0.446, 13.585], [9.547, 6.974, 9.507], [4.445, 4.853, 14.821], [2.77, 9.845, 12.09], [8.631, 7.688, 12.064], [0.244, 5.058, 14.722], [2.063, 8.443, 12.422], [2.007, 0.806, 12.314], [6.573, 4.87, 8.578], [2.074, 9.091, 7.664], [4.634, 6.387, 15.203], [4.133, 5.597, 11.259], [8.681, 1.033, 13.448], [5.296, 3.882, 15.821], [7.919, 0.259, 12.31], [6.244, 4.941, 6.971], [4.938, 7.596, 7.013], [1.471, 7.997, 8.659], [6.199, 8.6, 7.286], [1.042, 6.544, 6.134], [1.518, 5.007, 5.851], [0.704, 3.779, 6.57], [1.006, 0.634, 18.627], [2.248, 2.24, 19.385], [6.242, 6.465, 22.832], [9.742, 3.942, 22.642], [2.328, 8.761, 20.316], [7.992, 5.35, 23.124], [7.988, 9.229, 24.578], [8.386, 9.363, 18.412], [6.242, 3.94, 22.64], [8.068, 5.132, 21.051], [2.742, 6.464, 22.833], [7.443, 1.504, 16.894], [4.491, 5.35, 23.124], [0.99, 0.102, 23.11], [7.995, 6.79, 24.644], [9.723, 0.913, 19.478], [9.741, 1.221, 22.824], [0.466, 0.77, 16.809], [0.664, 7.632, 20.755], [5.941, 7.992, 18.829], [4.623, 2.882, 20.317], [4.489, 9.23, 24.582], [4.492, 6.789, 24.647], [1.022, 4.972, 20.881], [6.239, 9.193, 22.628], [4.49, 3.976, 24.593], [9.742, 6.467, 22.822], [4.489, 1.534, 24.639], [9.742, 9.196, 22.626], [6.242, 7.939, 24.214], [9.73, 9.363, 20.366], [4.528, 0.066, 21.004], [2.742, 9.19, 22.628], [4.501, 6.476, 19.387], [9.813, 6.074, 20.511], [8.489, 7.7, 20.4], [4.327, 1.4, 17.214], [0.99, 5.35, 23.123], [9.742, 7.938, 24.209], [0.992, 3.976, 24.595], [0.991, 1.533, 24.641], [4.707, 1.849, 14.116], [2.742, 7.939, 24.215], [2.74, 1.217, 22.822], [3.029, 7.606, 18.535], [6.381, 4.128, 20.451], [9.741, 2.683, 24.222], [6.241, 2.683, 24.22], [0.601, 9.145, 18.812], [5.696, 1.903, 15.982], [7.99, 3.976, 24.596], [7.918, 7.472, 16.407], [2.74, 3.94, 22.639], [2.916, 10.211, 18.886], [9.514, 6.069, 18.536], [4.49, 0.101, 23.108], [0.986, 6.789, 24.644], [6.241, 1.217, 22.826], [7.813, 0.936, 18.86], [2.768, 3.92, 20.421], [7.991, 1.534, 24.642], [4.185, 1.226, 19.307], [1.068, 10.308, 20.997], [4.481, 5.244, 21.018], [4.049, 9.919, 13.131], [0.99, 9.229, 24.581], [7.86, 7.401, 18.364], [7.991, 0.104, 23.109], [7.806, 10.322, 20.891], [4.289, 7.97, 20.764], [5.982, 9.253, 20.523], [2.741, 2.683, 24.218], [6.294, 5.501, 18.959], [5.951, 10.405, 14.977], [5.767, 3.61, 10.894], [7.276, 2.649, 19.598], [5.377, 7.372, 12.821], [8.93, 10.062, 15.67], [2.097, 1.845, 15.185], [4.6, 9.0, 16.882], [8.117, 5.389, 15.257], [2.925, 5.108, 9.227], [8.902, 3.828, 11.826], [1.351, 6.153, 17.363], [3.12, 5.003, 18.814], [2.821, 4.538, 14.56], [5.911, 0.109, 18.933]]}, "structure_after_r2SCAN": {"cell_angstrom": [10.5, 10.5, 30.0], "elements": "O O Si O Si O O O O O Si Si O O O O O O O Si O O Si O O O O O Si O O O O Si O Si O Si O O Si O O O Si O O O Si O Si Si Si Si Si O O O O O O O O O Si Si Si Si O Si O Si Hf O O O Hf Hf O O O O O O Hf Hf O O O O O O O O O O O O O O O Hf Hf O O Hf Hf O O Hf Hf O O O Hf O O Hf Hf Hf O Hf O O O O O Hf O O Hf Hf O Hf O O O O Hf Hf O O Hf Hf O O O O Ba Ba Rb Ba Ba Ba Rb Ba O O O", "tags": "000100110111100000111011001101010000010101100100101111111100111110000000112212212121222121111221222222112111122221221122112121122211211112121112111111111111111", "positions_angstrom": [[3.497, 2.172, 6.451], [4.709, 10.22, 8.778], [0.591, 2.062, 8.813], [7.52, 2.63, 9.324], [2.102, 1.363, 6.461], [1.678, 7.81, 5.353], [7.938, 9.078, 12.488], [1.067, 3.205, 12.766], [9.574, 1.588, 8.469], [8.481, 0.644, 10.769], [6.11, 3.362, 9.358], [1.027, 7.11, 11.567], [1.553, 5.803, 12.426], [1.025, 2.388, 5.795], [9.637, 4.157, 6.544], [4.038, 8.484, 6.005], [7.383, 0.137, 8.42], [5.687, 0.768, 6.611], [5.398, 8.297, 10.636], [1.308, 4.672, 13.579], [0.027, 6.068, 10.381], [10.448, 8.305, 9.086], [4.52, 4.114, 11.847], [5.095, 4.357, 13.338], [1.365, 6.654, 7.733], [8.922, 6.267, 8.164], [8.284, 7.476, 10.4], [2.043, 7.387, 10.074], [2.509, 8.99, 6.111], [6.199, 0.461, 12.139], [2.26, 10.498, 5.586], [3.315, 3.007, 11.478], [4.19, 7.248, 8.382], [8.236, 1.189, 9.288], [9.948, 6.637, 5.818], [6.011, 10.142, 7.752], [7.526, 5.428, 6.124], [4.344, 8.881, 9.687], [5.747, 3.474, 6.526], [3.042, 9.654, 10.355], [4.978, 2.168, 7.065], [10.14, 7.726, 12.219], [0.975, 2.258, 10.357], [4.911, 2.234, 8.708], [9.001, 5.64, 6.672], [7.844, 6.43, 12.832], [5.216, 6.1, 6.486], [1.629, 1.094, 8.009], [1.885, 2.263, 11.736], [0.963, 3.523, 8.173], [5.136, 0.312, 13.364], [9.514, 6.994, 9.495], [4.274, 4.693, 14.788], [2.661, 9.733, 11.931], [8.536, 7.618, 12.028], [0.066, 4.9, 14.535], [1.912, 8.382, 12.333], [1.955, 0.707, 12.184], [6.573, 4.87, 8.578], [2.074, 9.091, 7.664], [4.399, 6.232, 15.152], [4.113, 5.529, 11.283], [8.49, 1.045, 13.4], [5.037, 3.652, 15.764], [7.826, 0.217, 12.251], [6.244, 4.941, 6.971], [4.938, 7.596, 7.013], [1.471, 7.997, 8.659], [6.199, 8.6, 7.286], [1.042, 6.544, 6.134], [1.518, 5.007, 5.851], [0.704, 3.779, 6.57], [0.438, 0.163, 18.28], [1.651, 1.776, 18.956], [5.588, 5.92, 22.419], [9.088, 3.397, 22.229], [1.75, 8.272, 19.945], [7.338, 4.805, 22.711], [7.334, 8.684, 24.165], [7.765, 8.861, 18.049], [5.588, 3.396, 22.227], [7.406, 4.61, 20.64], [2.087, 5.919, 22.42], [7.066, 1.141, 16.666], [3.837, 4.806, 22.711], [0.336, -0.443, 22.697], [7.341, 6.245, 24.231], [9.132, 0.406, 19.095], [9.087, 0.676, 22.411], [0.056, 0.343, 16.427], [0.055, 7.096, 20.237], [5.303, 7.517, 18.385], [3.952, 2.4, 19.994], [3.835, 8.685, 24.169], [3.838, 6.244, 24.234], [0.359, 4.447, 20.463], [5.585, 8.648, 22.215], [3.836, 3.431, 24.18], [9.088, 5.922, 22.409], [3.835, 0.989, 24.226], [9.088, 8.651, 22.213], [5.588, 7.394, 23.801], [9.125, 8.82, 19.931], [3.88, -0.475, 20.6], [2.087, 8.646, 22.215], [3.875, 5.982, 18.939], [9.148, 5.516, 20.118], [7.859, 7.168, 19.976], [3.898, 1.064, 16.898], [0.336, 4.805, 22.71], [9.088, 7.393, 23.796], [0.338, 3.431, 24.182], [0.337, 0.988, 24.228], [4.518, 1.694, 13.885], [2.087, 7.394, 23.802], [2.086, 0.672, 22.409], [2.475, 7.226, 18.122], [5.703, 3.65, 20.081], [9.087, 2.138, 23.809], [5.587, 2.138, 23.807], [-0.01, 8.65, 18.329], [5.36, 1.634, 15.816], [7.336, 3.431, 24.183], [7.501, 6.975, 16.032], [2.086, 3.395, 22.226], [2.327, 9.762, 18.511], [8.793, 5.473, 18.137], [3.836, -0.444, 22.695], [0.332, 6.244, 24.231], [5.587, 0.672, 22.413], [7.212, 0.444, 18.605], [2.117, 3.465, 20.001], [7.337, 0.989, 24.229], [3.607, 0.764, 18.967], [0.447, 9.777, 20.567], [3.82, 4.762, 20.583], [3.972, 9.754, 12.885], [0.336, 8.684, 24.168], [7.21, 6.901, 17.98], [7.337, -0.441, 22.696], [7.185, 9.79, 20.498], [3.685, 7.438, 20.367], [5.348, 8.724, 20.125], [2.087, 2.138, 23.805], [5.658, 5.016, 18.562], [5.736, 10.184, 14.737], [5.761, 3.58, 10.895], [6.554, 2.14, 19.254], [5.349, 7.292, 12.909], [8.526, 9.658, 15.503], [1.73, 1.861, 15.277], [3.954, 8.695, 16.546], [7.906, 4.872, 15.122], [2.89, 5.078, 9.29], [8.873, 3.715, 11.843], [0.616, 6.04, 17.146], [2.438, 4.577, 18.385], [2.69, 4.376, 14.416], [5.303, -0.391, 18.558]]}, "run_times": ["melt and quench of 2 cells with the learned potential PET-MAD, 64 runs (159 atoms): 1,761 to 6,635 s each on 4 vCPUs (AMD EPYC, Intel Xeon).", "r²SCAN relaxation, 123 runs (159 atoms): 126 to 4,817 s each on 16 vCPUs (AMD EPYC, Intel Xeon).", "HSE06 single point, 4 runs (159 atoms): 655 to 1,001 s each on 16 vCPUs (Intel Xeon)."]}